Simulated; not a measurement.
{"formula": "CdGaPS", "space_group": "R3m", "property": "spin–orbit splittings at the band edges", "method": {"name": "r²SCAN with spin–orbit coupling", "program": "dft", "known_error": "In our tests on 11 semiconductors with no atom heavier than tellurium, r²SCAN's split-off energies were typically 5% under the measured ones (in Carrier and Wei, arXiv:cond-mat/0403409), while its gaps are usually too narrow, and its spin splittings have had only one test against measurement (Sakano et al., arXiv:1205.3005)."}, "notes": ["The bands, and so the gap, were made self-consistent with spin–orbit coupling, with no atom moved.", "The remaining notes are on the crystal's structure and ground state.", "The gap in r²SCAN is typically 20 to 30% too narrow, by our tests."], "values": {"r²SCAN_gap_without_the_coupling_eV": 1.68, "r²SCAN_gap_with_the_coupling_eV": 1.66, "valence_top_at": "Γ", "conduction_bottom_at": "Γ", "valence_spin_splitting_meV": 0, "valence_spin_splitting_coefficient_α_eV_Å": "under 0.05", "conduction_spin_splitting_meV": 0, "conduction_spin_splitting_coefficient_α_eV_Å": "under 0.05"}, "structure": {"cell": {"a": 3.949, "c": 19.997}, "sites": [["Cd", "3a", 0, 0, 0], ["Ga", "3a", 0, 0, 0.4949], ["P", "3a", 0, 0, 0.1261], ["S", "3a", 0, 0, 0.6112]], "relaxed_in": "r²SCAN", "starting_structure": "a calculated one, made by putting other elements into a structure from the Materials Project or the Crystallography Open Database and relaxing it with the learned potential PET-OMat"}, "ground_state": {"method": "r²SCAN", "program": "dft", "energy_above_hull_meV_per_atom": 39, "magnetic_order": "none"}, "notes_on_the_results": {"notes": ["Without the coupling, the valence edge at Γ has three levels within 298 meV. With it, the second pair of levels there lies 48 meV lower than the first, and the third 326 meV lower. The closest fit to one threefold level has a split-off energy of 67 meV. That doesn't count as a value, since unrelated levels can fit an energy so far under their spread by chance.", "Without the coupling, the conduction edge isn't a threefold level that lies clear of the other bands, so it gets no split-off energy.", "Spins at the valence edge: the band's two branches lie within 1 meV of each other. Near Γ they have no splitting that is linear in k, or one with a coefficient under 0.05 eV Å.", "Spins at the conduction edge: the band's two branches lie within 1 meV of each other. Near Γ they have no splitting that is linear in k, or one with a coefficient under 0.05 eV Å."]}, "run_times": {"this_property": ["r²SCAN+SOC single point with band energies (4 atoms, 108 k-points, with a search for the band edges over many further k-points): 8 s on 16 vCPUs (AMD EPYC)."]}}